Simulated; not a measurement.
{"formula": "RbNa2PmI6", "space_group": "R3", "property": "effective masses", "method": {"name": "r²SCAN+rVV10 without spin–orbit coupling or phonons, as the bare bands' conductivity masses, averaged over each edge's carriers at 300 K", "program": "Our DFT code and BoltzTraP2 26.3.1"}, "notes": ["A carrier's mass is the harmonic mean over directions.", "The distance to the next band is the least at one k-point, among the states within 0.1 eV of the edge.", "Spin–orbit coupling on its heavy atoms can change the masses markedly.", "Real 4f levels, which are left out, can lie within the gap, and then take the place of a band edge.", "Coordinates of k are in the reciprocal axes of the conventional cell.", "The remaining notes are on the crystal's structure and ground state.", "Pm is calculated as trivalent, with its 4f electrons held in the core, so their moment and levels are left out. Its PAW file is pslibrary's, regenerated with an added f projector that was set by agreement with VASP.", "The gap in r²SCAN+rVV10 is usually too narrow, but the 4f levels that are left out, above all Pr's and Tb's, can really lie inside a wide gap, and make the real one narrower still.", "With spin–orbit coupling a gap in r²SCAN+rVV10 is usually too narrow, so it needn't be nearer the real one than the gap without.", "The ground state's values with spin–orbit coupling are our DFT code's without it, plus the changes that VASP finds in r²SCAN, since our DFT code can't add it with our PAW files that hold 4f electrons in the core."], "caution": "Some of these results are doubtful; see the notes after them.", "values": {"electron_mass_mₑ": 9.7, "electron_masses_by_direction_mₑ": {"in the ab plane": 13, "along c": 6.3}, "electron_density_of_states_mass_mₑ": 14, "effective_density_of_conduction_states_at_300_K_per_cm3": 1.3e+21, "conduction_bottom_at": "near k = (0.41, −0.07, 0.27)", "distance_to_the_next_conduction_band_eV": 0.01, "hole_mass_mₑ": 6.1, "hole_masses_by_direction_mₑ": {"in the ab plane": 5.8, "along c": 6.7}, "hole_density_of_states_mass_mₑ": 11, "effective_density_of_valence_states_at_300_K_per_cm3": 8.9e+20, "valence_top_at": "Γ", "distance_to_the_next_valence_band_eV": 0.0}, "structure": {"cell": {"a": 8.11, "c": 22.198}, "sites": [["Rb", "3a", 0, 0, 0], ["Na", "3a", 0, 0, 0.1936], ["Na", "3a", 0, 0, 0.7092], ["Pm", "3a", 0, 0, 0.5213], ["I", "9b", 0.0081, 0.3378, 0.1146], ["I", "9b", 0.0763, 0.7334, 0.277]], "relaxed_in": "r²SCAN+rVV10", "starting_structure": "a calculated one from the Alexandria database"}, "ground_state": {"method": "r²SCAN+rVV10", "program": "our DFT code", "energy_above_hull_meV_per_atom": 49, "magnetic_order_without_4f_moments": "none"}, "notes_on_the_results": {"notes": ["The remaining notes are on the crystal's structure and ground state.", "The ground state's band edges weren't searched for again with spin–orbit coupling, so its gap with that may be too wide."], "on_the_method": {"known_error": "We have no test on bands as narrow as its electrons' and holes', whose masses depend strongly on the functional, and whose real carriers often hop as small polarons."}}, "run_times": {"this_property": ["Our DFT code, r²SCAN+rVV10 single point with band energies, 3 runs (10 atoms, 25 k-points): from 6 s (bands at 2 k-points) to 10 s (bands at 23 k-points) on 4 vCPUs (AMD EPYC), summing to 25 s.", "Our DFT code, r²SCAN+rVV10 single point with band energies, 4 runs (10 atoms, 25 k-points): from 17 s (bands at 177 k-points) to 35 s (bands at 320 k-points) on 16 vCPUs (AMD EPYC), summing to 1.7 min.", "BoltzTraP2, band interpolation and Boltzmann transport (10 atoms, 11 bands, 365 irreducible k-points): 11 s on 4 vCPUs (AMD EPYC).", "Together these used 30 vCPU-minutes."]}}